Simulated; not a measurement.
{"formula": "ZrSe2", "space_group": "P2_1/m", "property": "orbital make-up of the electronic states", "method": {"name": "r²SCAN, with Löwdin's projections of the states", "program": "our DFT code", "known_error": "In our tests on 61 crystals, our DFT code and VASP agreed within 0.05 eV on a centre and 1 point on a share nine times in ten, but another choice of orbitals often changes a share by 10 to 60% of itself, and typically moves a centre by 0.1 eV, or by 0.3 for an early metal's d and 0.7 for a metal's p."}, "notes": ["Our DFT code projects the states on free atoms' orbitals, made orthogonal by Löwdin's method, and our own script averages over energy, so counts and shares are approximate.", "A shell's centre is the mean energy of the middle 80% of its filled states, over all its element's atoms, and its marks are the means around their 10% and 90% points. Its count includes its share of the bonds, so a formally empty shell has one too.", "Energies are from the valence-band top, and states are counted down to −17 eV. A shell may have gaps between its marks, so its centre is a mean and needn't be a level. Weight in a distant band can pull a mark far out, and the centre too.", "The shares of the highest filled and the lowest empty state are means over any states that are degenerate with them. Those within 0.3 eV can differ, since a flatter band nearby can outweigh that state.", "The rest of the states lies in shells that aren't named, such as most elements' outer s, or in no orbital, as between the atoms. Most metals' empty p shells aren't projected on, so their neighbours' counts and shares take in part of that weight.", "These states are calculated without spin–orbit coupling, which would split Se 4p."], "values": {"filled_shells": {"Zr 4d": {"electrons_per_atom": 2.6, "centre_eV": null, "lower_mark_eV": null, "upper_mark_eV": -1.0}, "Se 4p": {"electrons_per_atom": 4.5, "centre_eV": -2.63, "lower_mark_eV": -4.5, "upper_mark_eV": -0.8}}, "shares_within_0.3_eV_of_the_valence_band_top_percent": {"Se 4p": 80, "Zr 4d": 16, "the rest": 4}, "shares_within_0.3_eV_of_the_conduction_band_bottom_percent": {"Zr 4d": 84, "Se 4p": 9, "the rest": 8}, "shares_of_the_highest_filled_state_percent": {"Se 4p": 94, "Zr 4d": 3, "the rest": 3}, "shares_of_the_lowest_empty_state_percent": {"Zr 4d": 86, "Se 4p": 5, "the rest": 9}}, "structure": {"cell": {"a": 5.414, "b": 3.97, "c": 6.935, "beta": 107.93}, "sites": [["Zr", "2e", 0.1346, 0.25, 0.2737], ["Se", "2e", 0.7232, 0.25, 0.4308], ["Se", "2e", 0.7281, 0.25, 0.9352]], "relaxed_in": "r²SCAN", "starting_structure": "a calculated one from the Alexandria database"}, "ground_state": {"method": "r²SCAN", "program": "our DFT code", "energy_above_hull_meV_per_atom": 72, "magnetic_order": "none"}, "notes_on_the_results": {"notes": ["Part of Zr 4d lies far down, among the s bands, which pull its lower mark down to −8.9 eV, and can pull its centre too, which comes out at −2.95 eV, so neither is given as a value.", "The remaining notes are on the crystal's structure and ground state.", "The crystal lies 72 meV per atom above another structure of this formula, one from the Materials Project in space group P-3m1.", "At its size, the gap in r²SCAN is typically 20 to 40% too narrow, by our tests, and can be under half the real one."]}, "run_times": {"this_property": ["Our DFT code, r²SCAN single point with density of states (6 atoms, 240 k-points, 1,386-point k-mesh for the density of states): 17 s on 16 vCPUs (AMD EPYC)."]}}